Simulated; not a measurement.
{"series": "Capture at the (-1/-2) level of Tc on a cation's site, in several hosts", "what_changes": "the host", "about": "These values are gathered from the members' own records, and the series may have further members that aren't given here. A pair of members is compared in the methods that have both. The methods disagree on it if two put it in opposite orders, each by more than any stated margin, and it's otherwise too close to tell if one is within that margin. Signs are counted likewise. A percentage is null where the mean size is within the margin. Agreement between methods doesn't show that they're right.", "quantities": [{"quantity": "the level above the valence band, in eV", "methods_and_checks": ["DFT, in supercells of 120 to 224 sites, with the screened hybrid HSE06, r²SCAN with 1/ε∞ of exact exchange (DD-r²SCAN), the middle-range hybrid HISS and plain r²SCAN. Each has its own band edges and its own curves, along the line between the two charges' minima. A small v is a vacancy. HSE06's levels passed their lab check, missing 55 measured ones, mostly in Si, Ge and GaN, by 0.13 eV on average (10% of the gap), while HISS's and r²SCAN's failed it. HSE06's differences within a host missed by 0.14 eV, nearly their own mean size, its only three in oxides were about 0.4 eV too shallow, and no gate oxide or silicon nitride was checked."], "members": [{"member": "Tc_Ti in rutile TiO₂", "note": "Its own record has further notes.", "HSE06": 3.06, "DD-r²SCAN": 3.09, "HISS": 3.36}, {"member": "Tc_Zr in monoclinic ZrO₂", "note": "Its own record has further notes.", "HSE06": 4.77, "DD-r²SCAN": 5.2, "HISS": 5.42, "r²SCAN": 3.98}, {"member": "Tc_Al in wurtzite AlN", "HSE06": 5.14, "DD-r²SCAN": 5.82, "HISS": 5.8, "r²SCAN": 4.57}, {"member": "Tc_Hf in monoclinic HfO₂", "HSE06": 4.9, "DD-r²SCAN": 5.39, "HISS": 5.55, "r²SCAN": 4.11}, {"member": "Tc_Si in β-Si₃N₄", "note": "Its own record has further notes.", "HSE06": 4.71, "DD-r²SCAN": 5.23, "HISS": 5.24, "r²SCAN": 4.09}, {"member": "Tc_Si in α-quartz SiO₂", "note": "Its own record has further notes.", "HSE06": 7.16, "DD-r²SCAN": 9.01, "HISS": 7.96, "r²SCAN": 6.21}, {"member": "Tc_Al in α-Al₂O₃", "note": "Its own record has further notes.", "HSE06": 6.84, "DD-r²SCAN": 8.05, "HISS": 7.63, "r²SCAN": 6.07}], "agreement": {"margin": 0.03, "all methods": {"on_each_member's_sign": {"agree": 7, "disagree": 0}, "on_each_pair's_order": {"agree": 19, "disagree": 1, "too_close_to_tell": 1}}, "DD-r²SCAN against HSE06": {"on_each_member's_sign": {"agree": 7, "disagree": 0}, "on_each_pair's_order": {"agree": 20, "disagree": 0, "too_close_to_tell": 1}, "mean_difference": 0.744, "mean_absolute_difference_as_percent_of_the_mean_size": 14.2, "mean_absolute_difference_in_changes_between_members_as_percent_of_their_mean_size": 42.6}, "HISS against HSE06": {"on_each_member's_sign": {"agree": 7, "disagree": 0}, "on_each_pair's_order": {"agree": 21, "disagree": 0}, "mean_difference": 0.626, "mean_absolute_difference_as_percent_of_the_mean_size": 12.0, "mean_absolute_difference_in_changes_between_members_as_percent_of_their_mean_size": 12.0}, "r²SCAN against HSE06": {"on_each_member's_sign": {"agree": 6, "disagree": 0}, "on_each_pair's_order": {"agree": 13, "disagree": 1, "too_close_to_tell": 1}, "mean_difference": -0.748, "mean_absolute_difference_as_percent_of_the_mean_size": 13.4, "mean_absolute_difference_in_changes_between_members_as_percent_of_their_mean_size": 13.0}}}, {"quantity": "the mean of the two charges' relaxation energies, in eV", "methods_and_checks": ["DFT, in supercells of 120 to 224 sites, with the screened hybrid HSE06, r²SCAN with 1/ε∞ of exact exchange (DD-r²SCAN), the middle-range hybrid HISS and plain r²SCAN. Each has its own band edges and its own curves, along the line between the two charges' minima. A small v is a vacancy. These missed their lab check: 20 in HSE06, mostly in GaN, were too large by 0.17 eV on average (53% of their mean), as an offset and not a factor, though changes within a host were good to 28%."], "members": [{"member": "Tc_Ti in rutile TiO₂", "note": "Its own record has further notes. HSE06's, DD-r²SCAN's and HISS's rest on an extended curve. In HSE06, DD-r²SCAN and HISS Tc_Ti(-1) changes its electronic state on the way to the valence band, probably as its remaining electron hops to the carrier's atom.", "HSE06": 0.83, "DD-r²SCAN": 0.71, "HISS": 1.08}, {"member": "Tc_Zr in monoclinic ZrO₂", "note": "Its own record has further notes.", "HSE06": 0.79, "DD-r²SCAN": 0.83, "HISS": 0.9, "r²SCAN": 0.64}, {"member": "Tc_Al in wurtzite AlN", "HSE06": 0.75, "DD-r²SCAN": 0.81, "HISS": 0.77, "r²SCAN": 0.78}, {"member": "Tc_Hf in monoclinic HfO₂", "HSE06": 0.85, "DD-r²SCAN": 0.88, "HISS": 0.93, "r²SCAN": 0.74}, {"member": "Tc_Si in β-Si₃N₄", "note": "Its own record has further notes.", "HSE06": 0.85, "DD-r²SCAN": 0.88, "HISS": 0.89, "r²SCAN": 0.82}, {"member": "Tc_Si in α-quartz SiO₂", "note": "Its own record has further notes.", "HSE06": 1.08, "DD-r²SCAN": 1.11, "HISS": 1.09, "r²SCAN": 1.07}, {"member": "Tc_Al in α-Al₂O₃", "note": "Its own record has further notes.", "HSE06": 1.23, "DD-r²SCAN": 1.29, "HISS": 1.28, "r²SCAN": 1.22}], "agreement": {"margin": 0.03, "all methods": {"on_each_member's_sign": {"agree": 7, "disagree": 0}, "on_each_pair's_order": {"agree": 11, "disagree": 7, "too_close_to_tell": 3}}, "DD-r²SCAN against HSE06": {"on_each_member's_sign": {"agree": 7, "disagree": 0}, "on_each_pair's_order": {"agree": 15, "disagree": 2, "too_close_to_tell": 4}, "mean_difference": 0.0186, "mean_absolute_difference_as_percent_of_the_mean_size": 5.8, "mean_absolute_difference_in_changes_between_members_as_percent_of_their_mean_size": 29.9}, "HISS against HSE06": {"on_each_member's_sign": {"agree": 7, "disagree": 0}, "on_each_pair's_order": {"agree": 15, "disagree": 0, "too_close_to_tell": 6}, "mean_difference": 0.08, "mean_absolute_difference_as_percent_of_the_mean_size": 8.8, "mean_absolute_difference_in_changes_between_members_as_percent_of_their_mean_size": 46.1}, "r²SCAN against HSE06": {"on_each_member's_sign": {"agree": 6, "disagree": 0}, "on_each_pair's_order": {"agree": 12, "disagree": 2, "too_close_to_tell": 1}, "mean_difference": -0.0467, "mean_absolute_difference_as_percent_of_the_mean_size": 6.1, "mean_absolute_difference_in_changes_between_members_as_percent_of_their_mean_size": 37.3}}}, {"quantity": "the classical barrier to capturing an electron, in eV, where the level is in the gap and the curves give one under 2.5", "methods_and_checks": ["DFT, in supercells of 120 to 224 sites, with the screened hybrid HSE06, r²SCAN with 1/ε∞ of exact exchange (DD-r²SCAN), the middle-range hybrid HISS and plain r²SCAN. Each has its own band edges and its own curves, along the line between the two charges' minima. A small v is a vacancy. These missed their lab check: half of 16 in HSE06 were 0.12 to 2.3 eV where the measured activation energy is under 0.09, so a high one doesn't show that the real capture is slow."], "members": [{"member": "Tc_Ti in rutile TiO₂", "note": "Its own record has further notes. HSE06's, DD-r²SCAN's and HISS's rest on an extended curve.", "HSE06": 0.06, "DD-r²SCAN": 0.02, "HISS": 0.02}, {"member": "Tc_Zr in monoclinic ZrO₂", "note": "Its own record has further notes.", "HSE06": 0.02, "DD-r²SCAN": 0.0, "HISS": 0.01, "r²SCAN": 0.08}, {"member": "Tc_Al in wurtzite AlN", "HSE06": 0.02, "DD-r²SCAN": 0.01, "HISS": 0.01, "r²SCAN": 0.06}, {"member": "Tc_Hf in monoclinic HfO₂", "HSE06": 0.0, "DD-r²SCAN": 0.04, "HISS": 0.0, "r²SCAN": 0.02}, {"member": "Tc_Si in β-Si₃N₄", "note": "Its own record has further notes. HSE06's, DD-r²SCAN's, HISS's and r²SCAN's rest on an extended curve.", "HSE06": 0.02, "HISS": 0.08, "r²SCAN": 0.0}, {"member": "Tc_Si in α-quartz SiO₂", "note": "Its own record has further notes.", "HSE06": 0.04, "DD-r²SCAN": 0.04, "HISS": 0.0}, {"member": "Tc_Al in α-Al₂O₃", "note": "Its own record has further notes.", "HSE06": 0.0, "HISS": 0.07, "r²SCAN": 0.0}]}]}